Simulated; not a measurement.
{"formula": "Sc2CF2", "space_group": "P-3m1", "property": "point defect", "of": {"defect": "S on F's site"}, "method": {"name": "HSE06 supercell at one k-point, with the atoms held where r²SCAN+rVV10 left them after a search in PBEsol, and corrected for its size", "program": "VASP 6.6.1, with our DFT code for the band gap and the permittivities, and pydefect 0.10.1 for the correction"}, "notes": ["Charges from +1 to −1 were calculated, in a supercell of 90 atoms whose images lie 9.9 Å apart. There, at one mean-value k-point, away from Γ, VASP relaxed eight defect structures with PBEsol, and then, with r²SCAN+rVV10, the best at each charge that the defect held. A relaxation stops, often at its first step in the second functional, once it is predicted to gain under 4 meV more in the first or 8 meV in the second, and that gain is counted. One that runs out of steps may have up to 50 meV left. The size correction (after Kumagai and Oba) uses a static permittivity of 10 to 31 by axis.", "The remaining notes are on the crystal's structure and ground state.", "The gap in r²SCAN+rVV10 is typically 20 to 30% too narrow, by our tests."], "caution": "Some of these results are doubtful; see the notes after them.", "values": {"stable_charges": null, "transition_levels": null}, "structure": {"cell": {"a": 3.302, "c": 6.435}, "sites": [["Sc", "2d", "1/3", "2/3", 0.1954], ["C", "1a", 0, 0, 0], ["F", "2d", "1/3", "2/3", 0.6367]], "relaxed_in": "r²SCAN+rVV10", "starting_structure": "a calculated one from the Open Quantum Materials Database"}, "ground_state": {"method": "r²SCAN+rVV10", "program": "our DFT code", "energy_above_hull_meV_per_atom": 0, "magnetic_order": "none"}, "notes_on_the_results": {"notes": ["VASP then ran HSE06 on two of the defect's structures and on the perfect cell, with the atoms held. Those are the states that were stable in r²SCAN or might become so, and the hybrid hasn't tested any other charge. The valence-band top is the perfect cell's highest level, moved by r²SCAN's step from its k-point to the true top, and the gap of 1.9 eV is HSE06's by our DFT code.", "Its levels in HSE06 aren't settled, since not every run finished soundly.", "Counting from the valence-band top, the study from r²SCAN+rVV10's energies, in the same gap, has (0/−1) shallow, about 0.056 eV from the valence-band top by a hydrogen-like model.", "These further numbers aren't settled. HSE06 has only a state at a charge of −1, and so no level."], "on_the_method": {"known_error": "Only two deep acceptors' levels were checked, which were 0.06 and 0.13 eV deeper than measured."}}, "run_times": {"this_property": ["Our DFT code, r²SCAN single point, 2 runs (5 atoms): 3 s (726 k-points) and 4 s (196 k-points) on 4 vCPUs (AMD EPYC).", "Our DFT code, r²SCAN single point with band energies, 2 runs (5 atoms, 196 k-points): 3 s (bands at 132 k-points) and 4 s (bands at 22 k-points) on 4 vCPUs (AMD EPYC).", "Our DFT code, HSE06 single point with band energies (5 atoms, 288 k-points, bands at 1 k-point): 20 s on 16 vCPUs (Intel Xeon).", "Our DFT code, r²SCAN single point with band energies (5 atoms, 375 k-points, bands at 4 k-points): 6 s on 4 vCPUs (Intel Xeon).", "Our DFT code, r²SCAN DFPT Γ-point phonons, permittivity and Born charges with their ground state (5 atoms, 288 k-points, further k-points of its own for the field's response): 47 s on 4 vCPUs (Intel Xeon).", "pydefect, finite-size charge corrections, 8 runs: 2 to 3 s each on 4 vCPUs, summing to 19 s.", "Its runs, timed or not, include those on the perfect crystal, and the semilocal search for the defect's structures."]}}